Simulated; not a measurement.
{"formula": "SrSc2(SeO3)4", "space_group": "P-1", "property": "point defect", "of": {"defect": "La on Sr's site"}, "method": {"name": "HSE06 supercell at one k-point, with the atoms held where r²SCAN left them after a search in PBEsol, and corrected for its size", "program": "VASP 6.6.1, with our DFT code for the band gap and the permittivities, and pydefect 0.10.1 for the correction"}, "notes": ["Charges from +1 to −3 were calculated, in a supercell of 76 atoms whose images lie 10.6 Å apart. There, at one mean-value k-point, away from Γ, VASP relaxed 19 defect structures with PBEsol, and then, with r²SCAN, the best at each charge that the defect held. A relaxation stops, often at its first step in the second functional, once it is predicted to gain under 4 meV more in the first or 8 meV in the second, and that gain is counted. One that runs out of steps may have up to 50 meV left. The size correction (after Kumagai and Oba) uses a static permittivity of 9 to 46 by axis.", "VASP then ran HSE06 on five of the defect's structures and on the perfect cell, with the atoms held. Those are the states that were stable in r²SCAN or might become so, with any other spin that lay lowest in PBEsol but that neither of the two could hold, and the hybrid hasn't tested any other charge. The valence-band top is the perfect cell's highest level, moved by r²SCAN's step from its k-point to the true top, and the gap of 5.6 eV is HSE06's by our DFT code.", "Where La has a partly filled d or f shell, its levels are less sure, since its structures and spins come from semilocal functionals, and a hybrid too can misplace such a shell.", "This La has its usual valence at a charge of +1, so at −1 and −3 the last electrons may be trapped on the host's atoms beside it. Only the nearest neighbours are listed, so longer bonds may be left out.", "The remaining notes are on the crystal's structure and ground state.", "The gap in r²SCAN is typically 20 to 30% too narrow, by our tests."], "caution": "Some of these results are doubtful; see the notes after them.", "values": {"host_band_gap_eV": 5.63, "stable_charges": [1, -1, -3], "transition_levels": [{"charges": "+1/-1", "above_valence_band_eV": 3.43, "below_conduction_band_eV": 2.2}, {"charges": "-1/-3", "above_valence_band_eV": 4.07, "below_conduction_band_eV": 1.55}]}, "structure": {"cell": {"a": 5.323, "b": 7.026, "c": 7.769, "alpha": 85.86, "beta": 89.14, "gamma": 84.6}, "sites": [["Sr", "1a", 0, 0, 0], ["Sc", "1b", 0, 0, 0.5], ["Sc", "1e", 0.5, 0.5, 0], ["Se", "2i", 0.0111, 0.5472, 0.7337], ["Se", "2i", 0.478, 0.1924, 0.6921], ["O", "2i", 0.023, 0.7098, 0.5642], ["O", "2i", 0.1489, 0.6528, 0.8983], ["O", "2i", 0.2365, 0.9385, 0.2835], ["O", "2i", 0.2837, 0.0168, 0.6795], ["O", "2i", 0.3016, 0.4285, 0.2198], ["O", "2i", 0.4161, 0.2388, 0.9029]], "relaxed_in": "r²SCAN", "starting_structure": "a guess, made by putting other elements into another crystal's structure, and relaxing or resizing it with learned potentials"}, "ground_state": {"method": "r²SCAN", "program": "our DFT code", "energy_above_hull_meV_per_atom": 2, "magnetic_order": "none"}, "notes_on_the_results": {"notes": ["As the Fermi level rises through the gap, the defect's charge goes from +1 to −1, then −3. (+1/−1) lies 3.43 eV above the valence-band top and 2.20 eV below the conduction-band bottom. It takes more than one electron at once (negative U), and there the charge 0 lies 0.50 eV higher. (−1/−3) lies 4.07 eV above the valence-band top and 1.55 eV below the conduction-band bottom. It takes more than one electron at once (negative U), and there the charge −2 lies 0.19 eV higher.", "Counting from the valence-band top, the study from r²SCAN's energies, in the same gap, has (+1/−1) at 3.32 eV; (−1/−3) at 3.91 eV.", "At a charge of +1, it has 8 O at 2.48 to 2.93 Å, where Sr had 8 O at 2.54 to 2.96 Å. At a charge of −1, it has 6 O at 2.16 to 2.65 Å, where Sr had 8 O at 2.54 to 2.96 Å (of which 2 O are now 3.72 to 3.87 Å away), and lies 0.8 Å off the site, and one Se atom has moved 0.8 Å away from the defect's site. At a charge of −3, it has 6 O at 2.11 to 2.74 Å, where Sr had 8 O at 2.54 to 2.96 Å (of which 2 O are now 3.57 to 4.03 Å away), and lies 0.6 Å off the site, and one Sr atom has moved 0.8 Å towards the defect's site.", "In the study in r²SCAN, the last electron at a charge of −3 is bound hardly more deeply, if at all, than one that traps itself in the perfect crystal, which gains 1.65 eV with its self-interaction avoided. So it may belong or pass to the host, and that charge may not be stable. HSE06 often makes so wide a gap too narrow, by a few tenths of an eV or, in the widest, by over 2 eV, so levels may lie further from one edge or both than is given, and one just inside the true gap may be missed."], "on_the_method": {"known_error": "Twenty donors' levels were 0.13 eV from measured ones on average, but the eight deeper than 0.1 eV were 0.3 off and the worst 1.2."}}, "run_times": {"this_property": ["Our DFT code, r²SCAN single point (19 atoms, 36 k-points): 10 s on 4 vCPUs (Intel Xeon).", "Our DFT code, HSE06 single point with band energies (19 atoms, 24 k-points, bands at 4 k-points): 1.9 min on 16 vCPUs (AMD EPYC).", "Our DFT code, r²SCAN single point with band energies (19 atoms, 64 k-points, bands at 4 k-points): 9 s on 16 vCPUs (AMD EPYC).", "Our DFT code, r²SCAN DFPT Γ-point phonons, permittivity and Born charges with their ground state (19 atoms, 36 k-points, further k-points of its own for the field's response): 46 s on 16 vCPUs (AMD EPYC).", "pydefect, finite-size charge corrections, 24 runs: 2 to 5 s each on 4 vCPUs, summing to 84 s.", "Its runs, timed or not, include those on the perfect crystal, and the semilocal search for the defect's structures."]}}